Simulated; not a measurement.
{"formula": "La3Pd6Sn5", "space_group": "Pmmn", "property": "relaxed structure and formation energy", "method": {"name": "r²SCAN", "program": "dft", "known_error": "On alloys and other crystals with few anions or none in our tests, it missed measured formation enthalpies by 0.05 eV per atom and volumes by 1.5% on average. Its competing phases and elements may have used any of our builds. Put on one zero, their energies agreed within 0.13 meV per atom in nine of ten, but about one magnetic run in fifty ended in another state."}, "notes": ["A learned potential took the relaxation's first steps, and DFT finished it. No distortion of lower symmetry was looked for, except any that an order of spins or orbitals brings, so the crystal may be unstable against one.", "The values with spin–orbit coupling rest on a further run, with no atom moved. All the others leave it out.", "The hull is built from a list of measured and predicted phases of these elements, in the same method. Most of those were relaxed by a learned potential and then loosely by DFT, which in a few left the potential's cell as it was.", "In our tests the cohesive energies of 22 transition metals missed by 0.4 eV per atom on average, and a compound carries its elements' errors in proportion.", "The states at the Fermi level are averaged over about 0.1 eV.", "A label such as La1 counts that element's sites, in the structure's order.", "The formation energy is relative to double hcp La, fcc Pd (ferromagnetic in r²SCAN, unlike the real metal; the moments lower that metal by about 10 meV per Pd atom) and grey Sn.", "Our list of phases has no other structure of this formula, so none was compared.", "r²SCAN puts grey tin, the reference for Sn, about 0.1 eV per atom too far below white tin, the metal (against the real difference in Mehl et al., arXiv:2010.07168). So a metal's formation energy can be about 0.1 eV too high for each Sn atom, as our fit to measured intermetallics also finds, with a wide scatter. That changes its energy above the hull only where elemental Sn is a competing phase."], "structure": {"origin_choice": 2, "cell": {"a": 4.529, "b": 13.92, "c": 9.873}, "sites": [["La", "2a", 0.25, 0.25, 0.2288], ["La", "4e", 0.25, 0.5696, 0.2522], ["Pd", "2b", 0.25, 0.75, 0.0279], ["Pd", "2b", 0.25, 0.75, 0.5099], ["Pd", "4e", 0.25, 0.1101, 0.986], ["Pd", "4e", 0.25, 0.5609, 0.6089], ["Sn", "2a", 0.25, 0.25, 0.7965], ["Sn", "4e", 0.25, 0.1301, 0.5178], ["Sn", "4e", 0.25, 0.5774, 0.8845]], "relaxed_in": "r²SCAN", "before_relaxation": {"source": "a calculated one from the Alexandria database", "space_group": "Pmmn", "origin_choice": 2, "cell": {"a": 4.555, "b": 13.997, "c": 9.875}, "sites": [["La", "2a", 0.25, 0.25, 0.229], ["La", "4e", 0.25, 0.5691, 0.2518], ["Pd", "2b", 0.25, 0.75, 0.0299], ["Pd", "2b", 0.25, 0.75, 0.5055], ["Pd", "4e", 0.25, 0.1108, 0.9847], ["Pd", "4e", 0.25, 0.5612, 0.6095], ["Sn", "2a", 0.25, 0.25, 0.7907], ["Sn", "4e", 0.25, 0.1292, 0.5175], ["Sn", "4e", 0.25, 0.5774, 0.8848]]}}, "values": {"formation_energy_eV_per_atom": -0.853, "energy_above_hull_meV_per_atom": 19, "cohesive_energy_eV_per_atom": 4.62, "band_gap_eV": 0.0, "states_at_fermi_level_per_eV_per_atom": 0.48, "unenhanced_sommerfeld_coefficient_mJ_per_K2_per_mol_of_atoms": 1.14, "density_g_per_cm3": 8.8, "volume_Å3_per_atom": 22.23, "magnetic_order": "none", "formation_energy_with_spin_orbit_eV_per_atom": -0.85, "band_gap_with_spin_orbit_eV": 0.0, "states_at_fermi_level_with_spin_orbit_per_eV_per_atom": 0.48, "dimensions_of_bonding": 3, "is_polar": false, "nearest_neighbours_Å": {"Pd–Sn": 2.64, "Pd–Pd": 2.81, "La–Pd": 3.09}, "neighbours": {"La1": "10 Pd at 3.09 to 3.82 Å and 6 Sn (2 at 3.31 and 4 at 3.49 Å)", "La2": "8 Pd at 3.21 to 3.63 Å and 7 Sn at 3.32 to 3.63 Å [1 more Sn at 3.82 Å]", "Pd1": "4 Sn (2 at 2.79 and 2 at 2.85 Å), 4 Pd at 2.99 Å and 4 La (2 at 3.35 and 2 at 3.40 Å)", "Pd2": "2 Pd at 2.81 Å, 4 Sn at 2.83 Å and 4 La (2 at 3.43 and 2 at 3.58 Å)", "Pd3": "4 Sn (2 at 2.64, 1 at 2.70 and 1 at 2.80 Å), 2 Pd at 2.99 Å and 4 La (1 at 3.09, 2 at 3.31 and 1 at 3.63 Å)", "Pd4": "4 Sn (1 at 2.73, 2 at 2.76 and 1 at 2.81 Å), 1 Pd at 2.81 Å and 5 La (2 at 3.21, 1 at 3.52 and 2 at 3.82 Å) [2 more Pd at 3.55 Å]", "Sn1": "4 Pd (2 at 2.70 and 2 at 2.85 Å), 2 Sn at 3.22 Å and 4 La at 3.42 Å", "Sn2": "5 Pd (2 at 2.76, 1 at 2.81 and 2 at 2.83 Å), 2 Sn at 3.22 and 3.34 Å and 3 La (1 at 3.31 and 2 at 3.32 Å) [1 more La at 3.82 Å]", "Sn3": "5 Pd at 2.64 to 2.80 Å and 5 La (2 at 3.34, 2 at 3.49 and 1 at 3.63 Å)"}, "lowest_mixture_of_other_formulas": [{"formula": "LaPd2Sn2", "space_group": "P4/nmm", "share_of_atoms": 0.714, "formation_energy_eV_per_atom": -0.861, "structure_is_by_analogy": true}, {"formula": "LaPd2Sn", "space_group": "Pnma", "share_of_atoms": 0.286, "formation_energy_eV_per_atom": -0.9, "structure_is_from": "Alexandria"}], "energy_above_that_mixture_meV_per_atom": 19}, "notes_on_the_results": {"notes": ["No lower state came from starting with parallel spins."]}, "run_times": {"relaxation_and_ground_state": ["The learned potential PET-MAD, first guess at the structure, which DFT may not use (28 atoms): 11 s on 4 vCPUs (AMD EPYC).", "r²SCAN single point (28 atoms, 16 k-points, spin-polarised): 48 s on 4 vCPUs (Intel Xeon).", "r²SCAN single point, 4 runs (28 atoms): from 11 s to 39 s (both of those: 60 k-points, spin-polarised, light settings) on 16 vCPUs, summing to 92 s.", "r²SCAN relaxation (28 atoms, 72 k-points, 6 steps): 42 s on 16 vCPUs (Intel Xeon).", "r²SCAN single point with band energies (28 atoms, 72 k-points, bands at 102 k-points): 52 s on 16 vCPUs (Intel Xeon).", "r²SCAN single point with density of states (28 atoms, 63 k-points, 504-point k-mesh for the density of states): 2.1 min on 16 vCPUs (Intel Xeon).", "r²SCAN+SOC single point with density of states (28 atoms, 63 k-points, 504-point k-mesh for the density of states): 6.2 min on 16 vCPUs (Intel Xeon).", "Together these used 3.1 vCPU-hours."]}}